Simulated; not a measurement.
{"formula": "SrCo2Al9", "space_group": "P6/mmm", "property": "pair of antisites", "of": {"defect": "Al and Co on each other's sites", "charge": 0}, "method": {"name": "r²SCAN supercell, relaxed in a fixed cell", "program": "dft", "known_error": "It wasn't checked against measurement; in our tests larger cells changed it by up to 0.52 eV, and may change it by more where the two atoms aren't neighbours or leave their sites."}, "notes": ["Those differ slightly, which adds to the error of any difference between the runs, and can by itself fail a check.", "Two nearby atoms of unlike elements, from among Al, Co and Sr, were exchanged in a supercell of 72 atoms that repeats every 11.1 Å, and all atoms were relaxed in the fixed cell.", "An element's sites are numbered in the order in which the structure lists them."], "values": {"energy_to_exchange_two_nearby_atoms_eV": 3.67}, "structure": {"cell": {"a": 7.85, "c": 3.899}, "sites": [["Sr", "1a", 0, 0, 0], ["Co", "2c", "1/3", "2/3", 0], ["Al", "3f", 0.5, 0, 0], ["Al", "6m", 0.2152, 0.4304, 0.5]], "relaxed_in": "r²SCAN", "starting_structure": "a calculated one from the Materials Project"}, "ground_state": {"method": "r²SCAN", "program": "dft", "energy_above_hull_meV_per_atom": 0, "magnetic_order": "none"}, "notes_on_the_results": {"notes": ["The cheapest pair that stays exchanged is Al1–Co (2.27 Å), whose exchange takes 3.67 eV.", "The mean distance to the atoms that were nearest to each site goes from 2.27 to 2.26 Å with Co on Al1's site (1 Al and 1 Co) and from 2.44 to 2.53 Å with Al on Co's site (1 Co and 8 Al, which end at 2.22 to 2.68 Å).", "The exchanged atoms' moments: Co +1.2 μB, against +0.0 on its own site. Each is counted in a sphere whose size follows the atom's shortest bond, so part of a change can come from that. It has a moment of 0.98 μB.", "The final run's finer k-points raised the swap's energy by 0.09 eV, which is included. A learned potential (PET-OMat) gave DFT its first guesses, and found no other low minimum by pushing the atoms around this pair, leaving aside any in which it goes back. Also relaxed: Al2–Co (2.53 Å), 0.17 eV higher; Al2–Sr (5.85 Å), 2.30 eV higher; another Al2–Sr (5.85 Å), 2.31 eV higher; Al1–Sr (5.53 Å), 3.13 eV higher; Al1–Sr (3.93 Å), 3.71 eV higher. Part of that comparison is only on the relaxation's coarser k-points. Co–Sr (4.53 Å) and Al2–Sr (3.52 Å) don't count, since on relaxing one of the two atoms goes back to its own site. A further pair was relaxed only with that potential, which puts Co–Sr (5.98 Å) higher, though it can misrank them."]}, "run_times": {"this_property": ["The learned potential PET-OMat, relaxations of a supercell with an antisite pair, 2 runs (72 atoms): 65 s (5 defect positions) and 2.1 min (4 defect positions) on 16 vCPUs.", "r²SCAN relaxation in a fixed cell, 12 runs (72 atoms, 3×3×3 k-mesh): from 58 s (4 steps) to 13 min (spin-polarised, 25 steps) on 16 vCPUs (AMD EPYC), summing to 41 min.", "r²SCAN single point, 16 runs: from 54 s (12 atoms, 1,050 k-points) to 5.8 min (72 atoms, 175 k-points) on 16 vCPUs, summing to 42 min.", "r²SCAN single point (12 atoms, 162 k-points): 11 s on 4 vCPUs (AMD EPYC).", "r²SCAN single point (72 atoms, 175 k-points, spin-polarised): 91 min on 16 vCPUs (AMD EPYC).", "Together these used 47 vCPU-hours.", "Its runs, timed or not, include those on the perfect crystal."]}}